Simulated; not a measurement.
{"formula": "AgVTeO6", "space_group": "P-31c", "property": "electric field gradients and quadrupole couplings", "method": {"name": "r²SCAN", "program": "dft", "known_error": "In our tests on 74 crystals, 83 quadrupole couplings of various elements lay typically 10% from the measured ones, and within 25% four times in five, though small ones can be far off."}, "notes": ["The gradients are for atoms at rest. Vzz is the tensor's principal value of largest size. A coupling is the size of eQVzz/h, for the isotope's tabulated quadrupole moment Q (Stone, IAEA, INDC(NDS)-0833, 2021).", "Spin–orbit coupling is left out, which can move the gradients at and beside Te. In our tests it moved some heavy elements' by next to nothing, and Bi's in Bi₂Se₃ by over half.", "The remaining notes are on the crystal's structure and ground state.", "r²SCAN puts Cu's and Ag's filled d levels too high, so such a compound's gap is typically 0.8 to 1.5 eV too narrow, and can close."], "values": {"sites": {"Ag": {"Vzz_1e21_V_per_m2": 0.74, "asymmetry": 0.0}, "V": {"Vzz_1e21_V_per_m2": 1.46, "asymmetry": 0.0, "Vzz_axis": "along c", "isotope": "51V", "quadrupole_coupling_size_MHz": 1.84, "highest_NQR_line_MHz": 0.394}, "Te": {"Vzz_1e21_V_per_m2": 1.56, "asymmetry": 0.0}, "O": {"Vzz_1e21_V_per_m2": 7.79, "asymmetry": 0.67, "isotope": "17O", "quadrupole_coupling_size_MHz": 4.82, "highest_NQR_line_MHz": 1.35}}}, "structure": {"cell": {"a": 5.098, "c": 10.062}, "sites": [["Ag", "2b", 0, 0, 0], ["V", "2c", "1/3", "2/3", 0.25], ["Te", "2d", "2/3", "1/3", 0.25], ["O", "12i", 0.0067, 0.3863, 0.1445]], "relaxed_in": "r²SCAN", "starting_structure": "a calculated one from the Alexandria database"}, "ground_state": {"method": "r²SCAN", "program": "dft", "energy_above_hull_meV_per_atom": 36, "magnetic_order": "none"}, "notes_on_the_results": {"notes": ["By Löwdin's projections, V's d orbitals hold 3.12 electrons, and dxy + dx²−y² − (dxz + dyz)/2 − dz² is +0.13, with z along the axis of Vzz. These counts move charge from anions to cations, so they compare only between sites with like neighbours, and to about 0.03 electron. A positive imbalance makes Vzz more positive, but uneven p orbitals, which aren't counted, often outweigh it."]}, "run_times": {"this_property": ["r²SCAN single point with electric field gradients (18 atoms, 256 k-points): 20 s on 4 vCPUs (AMD EPYC).", "r²SCAN single point (18 atoms, 256 k-points): 27 s on 4 vCPUs (AMD EPYC).", "Together these used 3.1 vCPU-minutes."]}}